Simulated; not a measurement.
{"formula": "TiTa2Nb2B6", "space_group": "Cmmm", "property": "optical response and colour of a metal", "method": {"name": "r²SCAN", "program": "dft", "known_error": "In our tests on 21 metals, its reflectance near 633 nm missed the measured one by 4 percentage points in the median, but by 19 to 28 in copper, TiN and AuAl₂, and in an earlier test by 38 in VN."}, "notes": ["The spectrum is that of independent particles, without local fields or spin–orbit coupling. The free electrons' damping isn't calculated, but taken as 0.1 eV. The transitions between bands are smeared by 0.1 eV, and their lifetimes, which would smooth peaks and dips, are left out.", "A reflectance is a flat surface's at normal incidence, and the colour is that of its mirror reflection in daylight. They and ε are means over polarisations. The film is free-standing and has that mean ε, and the sunlight is AM1.5G. The sphere is far smaller than the wavelength, and a value for a range is a mean over photon energy.", "The lowest plasmon is taken as the first energy at which ε₁ rises through zero with an ε₂ under 2, or under 5 if that zero is sharp. The strongest peak of energy loss can lie far higher. Over 8 eV ε₁ often grazes zero, so the plasmon can be many eV wide, and another zero could have counted. Its energy hasn't been tested against measurement."], "structure": {"cell": {"a": 3.125, "b": 22.668, "c": 3.284}, "sites": [["Ti", "2a", 0, 0, 0], ["Ta", "4i", 0, 0.3868, 0], ["Nb", "4j", 0, 0.1938, 0.5], ["B", "4i", 0, 0.2724, 0], ["B", "4j", 0, 0.0802, 0.5], ["B", "4j", 0, 0.4616, 0.5]], "relaxed_in": "r²SCAN", "starting_structure": "a calculated one from the Open Quantum Materials Database"}, "values": {"unscreened_plasma_energy_of_free_electrons_eV": 4.27, "least_unscreened_plasma_energy_over_polarisations_eV": 4.05, "polarisation_of_plasmon_and_onset": "along a", "lowest_plasmon_eV": 22.85, "interband_onset_eV": null, "reflectance_percent": {"450 nm": 45, "550 nm": 49, "633 nm": 53, "650 nm": 54}, "permittivity_at_633_nm": {"ε1": 0.56, "ε2": 20}, "interband_ε2": {"0.5 eV": 61, "0.75 eV": 45, "1 eV": 37, "1.25 eV": 32, "1.5 eV": 26, "2 eV": 19, "3 eV": 15, "5 eV": 12}, "colour_CIELAB": {"L*": 76, "a*": 2, "b*": 5, "C*": 5}, "sunlight_absorbed_by_an_opaque_piece_percent": 43, "daylight_through_a_10_nm_film_percent": 26, "width_of_hyperbolic_range_eV": 0.0, "absorption_of_a_small_sphere_in_water_um2_per_um3": {"400 to 700 nm": 13, "700 to 1350 nm": 4.9}, "mean_interband_ε2_from_800_to_2500_nm": 39}, "ground_state": {"method": "r²SCAN", "program": "dft", "energy_above_hull_meV_per_atom": 13, "magnetic_order": "none"}, "notes_on_the_results": {"notes": ["The free electrons' plasma energy is 4.27 eV (4.6 along a, 4.1 along b and 4.1 along c). The plasmon is given for light polarised along a, where the crystal conducts best. That polarisation's ε₁ first rises through zero at 1.94 eV, but with an ε₂ of 17 that is too damped to count as a plasmon. The lowest zero that is sharp, or has little loss, is the plasmon at 22.85 eV.", "For light polarised along a, the ε₂ of the transitions between bands is already over 1 at 0.3 eV, the lowest energy that is looked at, so no onset is given. A clear window, in which it stays under 1 just above the plasmon, is looked for only where the plasmon lies under 5 eV.", "At 633 nm, by axis, ε is 0.22 + 17i along a, −1.7 + 23i along b and 3.2 + 21i along c. Depending on the polarisation, it reflects 51% along a, 57% along b and 52% along c, a contrast of 6 points.", "The absorption of a small sphere of it in water has no strong, clear peak between 0.5 and 5 eV, but rises to 39 μm² per μm³ by 5 eV. The sphere's plasmon needs ε₁ near −3.5 and a small ε₂.", "From 0.74 eV to 2.24 eV, ε₁ is negative for one polarisation and positive for another, and that is the widest of several such stretches. But to count as hyperbolic it has to be larger in size than ε₂ in both, and no such range is 0.05 eV wide. Within that stretch it comes nearest at 1.82 eV, where ε is −1.9 + 18i along a, −0.84 + 26i along b and 2.4 + 22i along c."]}, "run_times": {"this_property": ["r²SCAN single point with independent-particle optics (11 atoms, 630 k-points, 315-point k-mesh for the optics, 107 bands, k·p interpolation between the k-points): 62 s on 4 vCPUs (AMD EPYC)."]}}